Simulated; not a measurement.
{"formula": "YMgSn2", "space_group": "P4/mmm", "property": "orbital make-up of the electronic states", "method": {"name": "r²SCAN, with Löwdin's projections of the states", "program": "our DFT code", "known_error": "In our tests on 61 crystals, our DFT code and VASP agreed within 0.05 eV on a centre and 1 point on a share nine times in ten, but another choice of orbitals often changes a share by 10 to 60% of itself, and typically moves a centre by 0.1 eV, or by 0.3 for an early metal's d and 0.7 for a metal's p."}, "notes": ["Our DFT code projects the states on free atoms' orbitals, made orthogonal by Löwdin's method, and our own script averages over energy, so counts and shares are approximate.", "A shell's centre is the mean energy of the middle 80% of its filled states, over all its element's atoms, and its marks are the means around their 10% and 90% points. Its count includes its share of the bonds, so a formally empty shell has one too.", "Energies are from the Fermi level, and states are counted down to −17 eV. A shell may have gaps between its marks, so its centre is a mean and needn't be a level. Weight in a distant band can pull a mark far out, and the centre too.", "Densities of states are of both spins, and are converged to about 5%, except beside narrow peaks and in dips. Those at the Fermi level are averaged over about 0.1 eV, so beside a steep edge they take in its tail.", "The rest of the states lies in shells that aren't named, such as most elements' outer s, or in no orbital, as between the atoms. Most metals' empty p shells aren't projected on, so their neighbours' counts and shares take in part of that weight.", "The d shell of Y is wide enough to take in part of the neighbours' states, so its weight in the filled states and at the Fermi level can be too high.", "These states are calculated without spin–orbit coupling, which would split Sn 5p."], "structure": {"cell": {"a": 4.76, "c": 4.348}, "sites": [["Y", "1a", 0, 0, 0], ["Mg", "1c", 0.5, 0.5, 0], ["Sn", "2e", 0, 0.5, 0.5]], "relaxed_in": "r²SCAN", "starting_structure": "a calculated one from the Alexandria database"}, "values": {"filled_shells": {"Y 4d": {"electrons_per_atom": 2.5, "centre_eV": -2.49, "lower_mark_eV": -6.9, "upper_mark_eV": -0.4}, "Sn 5s": {"electrons_per_atom": 1.5, "centre_eV": -7.51, "lower_mark_eV": -9.5, "upper_mark_eV": -3.0}, "Sn 5p": {"electrons_per_atom": 3.0, "centre_eV": -2.86, "lower_mark_eV": -6.2, "upper_mark_eV": -0.8}}, "states_at_the_fermi_level_per_eV_per_atom": 0.48, "mean_states_per_eV_per_atom_in_ranges_from_the_fermi_level": {"−1.5 to 0 eV": 0.4, "−0.3 to 0 eV": 0.45, "0 to 0.3 eV": 0.43, "0 to 1.5 eV": 0.48}, "shares_at_the_fermi_level_percent": {"Sn 5p": 43, "Y 4d": 35, "Sn 5s": 8, "the rest": 14}, "states_at_the_fermi_level_per_eV_per_atom_of_its_element": {"Y 4d": 0.68, "Sn 5s": 0.076, "Sn 5p": 0.42}}, "ground_state": {"method": "r²SCAN", "program": "our DFT code", "energy_above_hull_meV_per_atom": 53, "magnetic_order": "none"}, "notes_on_the_results": {"notes": ["Within 1.5 eV of the Fermi level the density of states, per eV and atom and averaged over about 0.1 eV, is highest (0.52) at +1.20 eV. Within 1.5 eV of the Fermi level it is lowest (0.34) at −0.40 eV.", "The remaining notes are on the crystal's structure and ground state.", "The crystal lies 53 meV per atom above another structure of this formula, one from OQMD in space group I-42m."]}, "run_times": {"this_property": ["Our DFT code, r²SCAN single point with density of states (4 atoms, 8×8×8 k-mesh, 2,940-point k-mesh for the density of states): 19 s on 4 vCPUs (AMD EPYC)."]}}